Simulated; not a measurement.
{"formula": "CuZrS3", "space_group": "P2_1/m", "property": "Bader charges", "method": {"name": "r²SCAN, with Bader's analysis of the density", "program": "our DFT code", "known_error": "In our tests on over 100 crystals, our DFT code's and VASP's mean charges of an element differed by 0.01 e in the median, and by about 0.3 e at most, in perchlorates, where our DFT code's match a calculation with all the electrons."}, "notes": ["Sites are numbered by element in the order of the structure's list, and are given only where an element's atoms differ by 0.05 e or more.", "A Bader charge is not an oxidation state: in a salt it's usually smaller, and in an alloy it also counts how the atoms share the space.", "Our own script averages the atoms' charges, and gives any maximum of the density on a bond between two like atoms of a non-metal or metalloid to those atoms.", "The remaining notes are on the crystal's structure and ground state.", "r²SCAN can choose the wrong magnetic order, or give one to a crystal that really has none."], "caution": "The crystal's structure or ground state is in some doubt; see the notes after the results.", "values": {"mean_charges_e": {"Cu": 0.74, "Zr": 2.14, "S": -0.96}, "charges_of_unlike_sites_e": {"S1": -0.89, "S2": -1.0}, "mean_basin_volumes_Å3": {"Cu": 11.7, "Zr": 12.3, "S": 21.3}}, "structure": {"cell": {"a": 3.619, "b": 8.04, "c": 6.127, "beta": 98.81}, "sites": [["Cu", "2a", 0, 0, 0], ["Zr", "2e", 0.2576, 0.25, 0.5089], ["S", "2e", 0.8547, 0.25, 0.8287], ["S", "4f", 0.2969, 0.5587, 0.6938]], "relaxed_in": "r²SCAN", "starting_structure": "a calculated one from the Alexandria database"}, "ground_state": {"method": "r²SCAN", "program": "our DFT code", "energy_above_hull_meV_per_atom": 83, "magnetic_order": "antiferromagnetic"}, "notes_on_the_results": {"notes": ["The remaining notes are on the crystal's structure and ground state.", "Calculated moments can open a gap as narrow as this crystal's in one that is really a metal, as r²SCAN's do in TaSe₂, though a real gap may also be wider."]}, "run_times": {"this_property": ["Our DFT code, r²SCAN single point with Bader charges (20 atoms, 264 k-points, spin-polarised): 51 s on 16 vCPUs (AMD EPYC)."]}}